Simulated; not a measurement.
{"fragment": "OCHNCHC(O)O", "formula": "C3H2NO3", "face": "Cu(111)", "about": "Part of a network of reactions for the thermal atomic layer deposition of Cu on itself. The slab was cut from the crystal at rev-vdW-DF2's lattice (a = 3.608 Å), and is 6.2 Å thick, with its lowest 50% of atoms held. In rev-vdW-DF2's tests of this slab with Cl, CO and an adatom, a finer k-mesh than the energies' moved an energy of adsorption by up to 0.02 eV (1.4%), a wider cell (where the site was the same) by 0.03 eV (2.2%), and more held layers by 0.04 eV (3.0%), where the percentages are of those energies' mean size.", "method": "Plane-wave PAW DFT. rev-vdW-DF2 made the structures and vibrations, from starts that learned potentials proposed, and r²SCAN+rVV10, optB88-vdW and RPBE are single points on those structures. optB88-vdW is close kin to rev-vdW-DF2, so their agreement shows little, and RPBE has no dispersion, so it binds large fragments too weakly. A star marks what is adsorbed. Each fragment is alone in its cell on a clean face, where a film that grows is crowded and rough. Energies are electronic, with no zero-point energy unless they say so. The slab is Cu64, with its lowest 32 atoms held, in a cell of 0.90 nm² by 22.5 Å, with a dipole correction. Its k-mesh is 2×2 shifted for structures and 4×4 shifted for energies, which are extrapolated from a Gaussian smearing of 0.2 eV. Each energy had a search for lower electronic states. rev-vdW-DF2's also tested for a magnet, and the other methods have spin only where it found one. Free molecules and solids were relaxed in rev-vdW-DF2 too, in cells and meshes of their own, and each method has one cutoff for them and the slab. Atoms count as bonded within 1.22 times the sum of their covalent radii plus 0.1 Å, and hollows of different stacking aren't told apart. Wavenumbers are with the slab held still, so by the reduced mass the stretch of a bond to one of its atoms is too low, by up to about half where that atom is much the lighter.", "search": "The learned potential PET-MAD relaxed 112 starts, which were made by docking it at random sites. It then tried 96 changes to the lowest. Another learned potential relaxed 144 more starts. DFT relaxed 5 of the proposed structures.", "known_errors": ["Against 9 binding energies of H, O and small molecules on Ru, Rh and Ir, derived from measurements, the mean absolute error was 0.33 eV (29% of the mean size) in rev-vdW-DF2, 0.49 (43%) in r²SCAN+rVV10, 0.33 (29%) in optB88-vdW and 0.29 (25%) in RPBE. In rev-vdW-DF2, all of them were too strong. RPBE's error is mostly that of NH₃ and two alkanes, which it binds too weakly or not at all. In rev-vdW-DF2, 7 differences between them of over 0.2 eV (0.61 on average) were 25% off, and 100% had the right sign. So rev-vdW-DF2 missed our pass mark (0.2 eV and 25%, with differences under 50% off and 85% right in sign). Trends between faces are barely tested. No measured case had a halogen, a precursor or a large ligand, or was on Mo or a compound.", "A random 75 early fragments were searched again, about three times as hard and from another seed. In rev-vdW-DF2 that found a state over 0.1 eV lower (3% of a mean formation energy) in 6 of them, by at most 0.8 eV. The larger ones among them had had about 50 to 65 starts on PET-MAD, where later ones have 112."], "formation_energy_eV": {"reaction": "3 H2O(g) + 3 CH4(g) + NH3(g) → OCHNCHC(O)O* + 9.5 H2(g)", "rev-vdW-DF2": 5.66, "r²SCAN+rVV10": 5.84, "optB88-vdW": 5.42, "RPBE": 7.91, "range": "2.49 eV, 40% of their mean size (0.42 eV without RPBE)", "signs": "agree"}, "in_rev-vdW-DF2": {"bonded": "O to 1 Cu (×3); N to 2 Cu; C to 1 Cu", "bonds_to_the_slab_Å": {"O1–Cu(s)": [2.07], "N4–Cu(s)": [2.05, 2.11], "C5–Cu(s)": [2.09], "O8–Cu(s)": [2.03], "O9–Cu(s)": [1.97]}, "own_bonds_Å": {"O1–C2": 1.26, "C2–H3": 1.11, "C2–N4": 1.34, "N4–C5": 1.44, "C5–H6": 1.09, "C5–C7": 1.48, "C7–O8": 1.29, "C7–O9": 1.29}, "bader_charge_e": -1.46, "bader_charges_e": {"O1": -1.12, "C2": 1.32, "H3": 0.08, "N4": -1.16, "C5": 0.17, "H6": 0.06, "C7": 1.44, "O8": -1.12, "O9": -1.12}, "work_function_eV": {"clean": 5.02, "with_it": 5.05}, "d_band_centre_of_the_bonded_atoms_when_clean_eV": -2.44, "largest_move_of_a_slab_atom_Å": 0.17, "wavenumbers_cm-1": "79 85 91 127 237 259 261 289 304 338 416 496 633 669 707 752 922 937 1046 1182 1234 1274 1322 1349 1488 2943 3038", "poses_and_their_eV_above_it_on_the_structures_mesh": [["O to 1 Cu (×3); N to 2 Cu; C to 1 Cu", 0.0], ["O to 1 Cu (×2); N to 1 Cu; C to 1 Cu (×2); O to 2 Cu", 0.04], ["O to 1 Cu; N to 2 Cu; C to 1 Cu; O to 2 Cu", 0.19], ["O to 1 Cu (×2); N to 1 Cu; C to 1 Cu (×2); O to 2 Cu", 0.22]], "structure_Å": "O1 0.00 0.00 2.19; C2 1.07 -0.57 2.53; H3 1.34 -0.62 3.60; N4 1.90 -1.13 1.63; C5 3.20 -1.67 1.91; H6 3.89 -1.05 2.50; C7 3.37 -3.14 1.99; O8 4.57 -3.63 2.03; O9 2.31 -3.87 1.91; Cu(s) -0.29 0.17 0.15; Cu(s) 1.05 -2.07 0.01; Cu(s) 2.34 0.15 0.01; Cu(s) 3.75 -1.99 -0.08; Cu(s) 4.95 -4.31 0.15; Cu(s) 2.26 -4.37 0.01"}, "run_times": ["a search for a fragment's poses with the learned potential PET-MAD (73 atoms): 586 s on 16 vCPUs (AMD EPYC).", "relaxations with a learned potential, and not DFT (73 atoms): 33 s on one shared H100.", "rev-vdW-DF2 relaxation of a slab, 6 runs (64 to 73 atoms): 33 to 171 s each on 16 vCPUs (AMD EPYC, Intel Xeon).", "rev-vdW-DF2 single point on a slab, with a search for lower electronic states, 4 runs (64 to 73 atoms): 61 to 536 s each on 16 vCPUs (AMD EPYC, Intel Xeon).", "r²SCAN+rVV10 single point on a slab, with a search for lower electronic states, 2 runs (64 to 73 atoms): 156 to 176 s each on 16 vCPUs (AMD EPYC).", "optB88-vdW single point on a slab, with a search for lower electronic states, 2 runs (64 to 73 atoms): 51 to 94 s each on 16 vCPUs (AMD EPYC).", "RPBE single point on a slab, with a search for lower electronic states, 2 runs (64 to 73 atoms): 42 to 60 s each on 16 vCPUs (AMD EPYC).", "rev-vdW-DF2 force constants of an adsorbate by finite differences in the DFT code, 2 runs (73 atoms): 438 to 860 s each on 16 vCPUs (AMD EPYC, Intel Xeon)."]}